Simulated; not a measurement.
{"formula": "C5H5O4Cl", "space_group": "P-1", "property": "effective masses", "method": {"name": "r²SCAN+rVV10 without spin–orbit coupling or phonons, as the bare bands' conductivity masses, averaged over each edge's carriers at 300 K", "program": "The DFT code and BoltzTraP2 26.3.1"}, "notes": ["A carrier's mass is the harmonic mean over directions.", "The distance to the next band is the least at one k-point, among the states within 0.1 eV of the edge.", "Values are capped at 50 mₑ. A heavier mass is only rough, and the interpolation's noise can make it far too light.", "Coordinates of k are in the reciprocal axes of the conventional cell.", "The remaining notes are on the crystal's structure and ground state.", "In a crystal of molecules, the gap in r²SCAN+rVV10 was typically 35 to 45% narrower than by G₀W₀ in our tests."], "structure": {"cell": {"a": 6.695, "b": 6.772, "c": 7.283, "alpha": 88.75, "beta": 75.66, "gamma": 81.61}, "sites": [["C", "2i", 0.0271, 0.2259, 0.1779], ["C", "2i", 0.0271, 0.7358, 0.986], ["C", "2i", 0.1063, 0.7223, 0.6271], ["C", "2i", 0.2324, 0.6332, 0.9929], ["C", "2i", 0.2851, 0.8422, 0.5759], ["H", "2i", 0.0157, 0.7553, 0.5212], ["H", "2i", 0.0809, 0.2165, 0.8805], ["H", "2i", 0.1702, 0.5642, 0.6148], ["H", "2i", 0.3977, 0.5304, 0.1612], ["H", "2i", 0.4445, 0.1508, 0.5818], ["O", "2i", 0.2517, 0.5987, 0.1669], ["O", "2i", 0.2702, 0.0116, 0.6413], ["O", "2i", 0.3736, 0.5837, 0.8501], ["O", "2i", 0.4477, 0.7552, 0.4524], ["Cl", "2i", 0.2738, 0.1013, 0.1671]], "relaxed_in": "r²SCAN+rVV10", "starting_structure": "a measured one from the Crystallography Open Database"}, "values": {"electron_mass_mₑ": 15, "electron_masses_by_direction_mₑ": {"at 3° from [1−10]": 7.5, "at 5° from [110]": 17, "at 4° from the normal to the ab plane": "over 50"}, "electron_density_of_states_mass_mₑ": 17, "effective_density_of_conduction_states_at_300_K_per_cm3": 1.7e+21, "conduction_bottom_at": "zone-boundary point k = (0.5, 0, 0)", "distance_to_the_next_conduction_band_eV": 0.07, "hole_mass_mₑ": 7.2, "hole_masses_by_direction_mₑ": {"at 19° from a": 4.0, "at 25° from [01−1]": 8.2, "at 23° from [011]": 21}, "hole_density_of_states_mass_mₑ": 8.1, "effective_density_of_valence_states_at_300_K_per_cm3": 5.8e+20, "valence_top_at": "Γ", "distance_to_the_next_valence_band_eV": 0.22}, "ground_state": {"method": "r²SCAN+rVV10", "program": "dft", "energy_above_hull_meV_per_atom": 188, "magnetic_order": "none"}, "notes_on_the_results": {"notes": ["Electrons, whose edge lies at the zone-boundary point k = (0.5, 0, 0): 7.51 mₑ at 3° from [1−10], 17.0 at 5° from [110] and 140 at 4° from the normal to the ab plane, with a harmonic mean of 15.1. Their density-of-states mass, with all bands and valleys, is 16.8 mₑ. At the edge's own wavevector, the next band lies 0.51 eV higher. Among the states within 0.1 eV of the edge, that vertical distance falls to about 0.07 eV.", "The remaining notes are on the crystal's structure and ground state.", "Its volume ends 7% smaller than in the measured structure from which it began. The calculation leaves out thermal and zero-point expansion."], "on_the_method": {"known_error": "We have no test on crystals of molecules or on bands as narrow as its electrons' and holes', whose masses depend strongly on the functional, and whose real carriers often hop as small polarons."}}, "run_times": {"this_property": ["r²SCAN+rVV10 single point with band energies, 5 runs (30 atoms, 36 k-points): from 3 s (bands at 1 k-point) to 24 s (bands at 320 k-points) on 16 vCPUs (AMD EPYC), summing to 60 s.", "BoltzTraP2, band interpolation and Boltzmann transport (30 atoms, 5 bands, 352 irreducible k-points): 5 s on 4 vCPUs (AMD EPYC).", "Together these used 16 vCPU-minutes."]}}